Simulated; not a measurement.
{"formula": "PbMnInCl5", "space_group": "C2/c", "property": "relaxed structure and formation energy", "method": {"name": "r²SCAN+U+rVV10 (U = 1.7 eV on Mn)", "program": "dft", "known_error": "On oxides and halides with a U in our tests, it missed measured formation enthalpies by 0.03 eV per atom and volumes by 2% on average. Its competing phases and elements may have used any of our builds. Put on one zero, their energies agreed within 0.13 meV per atom in nine of ten, but about one magnetic run in fifty ended in another state."}, "notes": ["A learned potential took the relaxation's first steps, and DFT finished it. No distortion of lower symmetry was looked for, except any that an order of spins or orbitals brings, so the crystal may be unstable against one.", "The values with spin–orbit coupling rest on a further run, with no atom moved and the spins started along c. All the others leave it out. In our tests on four compounds of Pb, formation energies lay 0.12 eV per atom below measured enthalpies on average without the coupling, and 0.03 below with it.", "The hull is built from a list of measured and predicted phases of these elements, in the same method. Most of those were relaxed by a learned potential and then loosely by DFT, which in a few left the potential's cell as it was.", "The energies of the metals with a U, and of O₂, F₂ and Cl₂, each have a shift that is fitted to measured formation enthalpies.", "A label such as Cl1 counts that element's sites, in the structure's order.", "The formation energy is relative to fcc Pb, Mn's fitted energy, fcc In and Cl₂'s fitted energy.", "Our list of phases has no other structure of this formula, so none was compared.", "In our tests on five chlorides and bromides, the gap in r²SCAN with a U was up to 1.5 eV too narrow.", "With spin–orbit coupling a gap in r²SCAN+U+rVV10 is usually too narrow, so it needn't be nearer the real one than the gap without.", "r²SCAN+U+rVV10 can choose the wrong magnetic order, or give one to a crystal that really has none."], "values": {"formation_energy_eV_per_atom": -1.284, "energy_above_hull_meV_per_atom": 95, "band_gap_eV": 3.5, "gap_is_direct": false, "least_direct_gap_eV": 3.57, "density_g_per_cm3": 3.74, "volume_Å3_per_atom": 30.77, "magnetic_order": "antiferromagnetic", "kind_of_order_is_decided_in_this_method": true, "net_moment_μB_per_formula_unit": 0.0, "formation_energy_with_spin_orbit_eV_per_atom": -1.243, "band_gap_with_spin_orbit_eV": 3.09, "dimensions_of_bonding": 3, "is_polar": false, "nearest_neighbours_Å": {"Mn–Cl": 2.37, "Pb–Cl": 2.8, "In–Cl": 2.9}, "neighbours": {"Pb": "6 Cl (2 at 2.80 and 4 at 2.92 Å) [PbCl₆ octahedron, angles 79 to 101°]", "Mn": "4 Cl (2 at 2.37 and 2 at 2.38 Å) [MnCl₄ tetrahedron, angles 101 to 115°]", "In": "5 Cl (1 at 2.90, 2 at 3.09 and 2 at 3.44 Å) [4 more Cl at 3.84 to 3.86 Å]", "Cl1": "2 Pb at 2.80 Å and 1 In at 2.90 Å", "Cl2": "1 Mn at 2.37 Å, 1 Pb at 2.92 Å and 1 In at 3.09 Å", "Cl3": "1 Mn at 2.38 Å, 1 Pb at 2.92 Å (Mn–Cl–Pb 126°) and 1 In at 3.44 Å"}, "lowest_mixture_of_other_formulas": [{"formula": "MnInCl3", "space_group": "Pnma", "share_of_atoms": 0.625, "formation_energy_eV_per_atom": -1.373, "structure_is_by_analogy": true}, {"formula": "PbCl2", "space_group": "Pnma", "share_of_atoms": 0.375, "formation_energy_eV_per_atom": -1.389, "structure_is_from": "the Materials Project"}], "energy_above_that_mixture_meV_per_atom": 95}, "structure": {"cell": {"a": 8.903, "b": 12.341, "c": 9.708, "beta": 112.6}, "sites": [["Pb", "4a", 0, 0, 0], ["Mn", "4e", 0, 0.3194, 0.25], ["In", "4e", 0, 0.6516, 0.25], ["Cl", "4e", 0, 0.8867, 0.25], ["Cl", "8f", 0.1337, 0.2085, 0.1324], ["Cl", "8f", 0.1743, 0.4242, 0.4549]], "relaxed_in": "r²SCAN+U+rVV10 (U = 1.7 eV on Mn)", "before_relaxation": {"source": "a calculated one from the Alexandria database", "space_group": "C2/c", "cell": {"a": 9.198, "b": 12.433, "c": 10.225, "beta": 113.71}, "sites": [["Pb", "4a", 0, 0, 0], ["Mn", "4e", 0, 0.3176, 0.25], ["In", "4e", 0, 0.6584, 0.25], ["Cl", "4e", 0, 0.8986, 0.25], ["Cl", "8f", 0.126, 0.2084, 0.1371], ["Cl", "8f", 0.1709, 0.4311, 0.4323]]}}, "notes_on_the_results": {"notes": ["The lowest orders that were compared lie within 1 meV per magnetic atom of each other, so in this method the crystal would order only below about 10 K, if at all, unless other pairs of spins couple more strongly.", "Through its 6 Cl, Pb shares edges with 2 In, and corners with 2 Pb (Pb–Cl–Pb 120°), 4 Mn and 2 In. Through its 4 Cl, Mn shares an edge with 1 In, and corners with 4 Pb and 2 In. Through its 5 Cl, In shares edges with 2 Pb and 1 Mn, and corners with 2 Pb and 2 Mn.", "Occupations of the d shells' natural orbitals, out of 1 for each spin, with U = 1.7 eV on Mn: Mn, majority 1.00 × 3, 0.99 × 2 and minority 0.08, 0.07, 0.06, 0.04, 0.03.", "The band gap is indirect, from a point near k = (0, 0.44, 0) to the zone-boundary point k = (0.5, 0.5, −0.5). The least direct gap lies at the zone-boundary point k = (0.5, 0.5, −0.5). Here k is in the reciprocal axes of the conventional cell."]}, "run_times": {"relaxation_and_ground_state": ["The learned potential PET-OMat, first guess at the structure, which DFT may not use (16 atoms): 10 s on 4 vCPUs (AMD EPYC).", "r²SCAN+U+rVV10 single point, 14 runs (spin-polarised): from 7 s (32 atoms, 12 k-points, light settings) to 23 s (32 atoms, 18 k-points, light settings) on 16 vCPUs, summing to 3.3 min.", "r²SCAN+U+rVV10 relaxation, 3 runs (16 atoms, spin-polarised): from 27 s (84 k-points, 2 steps) to 39 s (3×3×3 k-mesh, 8 steps) on 16 vCPUs (Intel Xeon), summing to 1.7 min.", "r²SCAN+U+rVV10 single point with band energies, 4 runs (16 atoms, spin-polarised): from 6 s (16 k-points, bands at 11 k-points) to 47 s (84 k-points, bands at 57 k-points) on 16 vCPUs, summing to 2.3 min.", "r²SCAN+U+rVV10+SOC single point with band energies, 2 runs (16 atoms, 16 k-points): 52 s (bands at 11 k-points) and 63 s (with a search for the band edges over many further k-points) on 16 vCPUs (Intel Xeon).", "Together these used 2.5 vCPU-hours."]}}